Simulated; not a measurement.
{"formula": "Bi2Te3", "space_group": "R-3m", "property": "a dopant's or impurity's charge states, levels and formation energy", "of": {"defect": "interstitial O"}, "series": ["Guests between the atoms in Bi2Te3 (R-3m)", "O between the atoms in different crystals"], "results": {"r²SCAN+rVV10": {"method": {"name": "r²SCAN+rVV10 supercell at one k-point, searched from several starting structures in PBEsol, corrected for its size, and set against HSE06's band edges, with the energies of the states that are stable or nearly so from a larger supercell of 95 atoms at four k-points", "program": "VASP 6.6.1 for the supercells and the alignment of the band edges, and our DFT code for the host's permittivities, gap in HSE06 and competing phases, with our own scripts for the search, the relaxations and the size correction", "known_error": "As it's run here, against 10 measured levels of interstitials (all in Si or Ge), this method was 0.08 eV off on average, or 7% of the gap (18% at worst), where guessing mid-gap is 27% off. Any that it didn't find in the gap (2) count as at its edge. That passed our mark. For impurities of all sorts it missed our pass mark in Ge, since it lacked over a fifth of the levels and it often mistook the change from one guest to another: 29 levels were 24% of the gap off on average, and mostly too high. The tests of the method as it's run here weren't blind: the calculation, and our rules for which values count, were refined after results on those cases had been seen, though nothing was fitted to them. Formation energies were checked only for 8 interstitial 3d metals in Si, and were 0.43 eV (16%) from measured ones on average, and mostly too low.", "formation_energies": "They are VASP's, all raised by 0.10 eV, which is our DFT code's difference from it on single points at a charge of 0, each with its own elements. That is because VASP's PAW files here are lighter."}, "values": {"host_band_gap_in_HSE06_eV": 0.84, "stable_charges": [0, -2], "further_charges_may_be_stable": true, "transition_levels": [{"charges": "0/-2", "above_valence_band_eV": 0.5, "below_conduction_band_eV": 0.34}], "formation_energy_with_fermi_level_at_valence_band_top_eV": {"0": 1.37, "-1": 2.35, "-2": 2.37}, "formation_energy_with_fermi_level_in_mid_gap_eV": 1.37, "growth_for_these_energies": {"favours_the_defect": "most", "chemical_potentials_from_elements_at_0_K_eV": {"O": -1.87}, "in_equilibrium_with": ["elemental Te", "solid Bi₂O₂Te from the Materials Project"]}}, "bader_charges": {"method": "Bader's partition of r²SCAN+rVV10's density in our DFT code, on VASP's structures and spins, in units of e. They are usually much smaller than formal charges.", "by_the_cell's_charge": {"0": {"guest": -1.19, "nearest_neighbours": [{"element": "Bi", "count": 1, "mean_charge": 1.06, "in_the_perfect_crystal": 0.74}, {"element": "Te", "count": 1, "mean_charge": 0.32, "in_the_perfect_crystal": -0.42}]}, "−2": {"guest": -1.21, "nearest_neighbours": [{"element": "Bi", "count": 3, "mean_charge": 0.97, "in_the_perfect_crystal": 0.74}]}}}, "second_code": {"method": "Our DFT code repeated the stable states in r²SCAN+rVV10 as single points on VASP's structures and spins, with its own PAW files and its own energies of the elements. It then searched each for a lower electronic state, with the spin free and the atoms held. The structures, the band edges, any change in a larger supercell and any hydrogen-like estimate are taken from the first calculation, so those aren't checked.", "levels_above_valence_band": {"(0/−2)": {"VASP_eV": 0.5, "dft_eV": 0.5, "difference_as_percent_of_the_gap": 0.2}}, "formation_energy_from_the_elements_in_mid_gap": {"VASP_eV": -0.6, "dft_eV": -0.5, "difference_as_percent": 16.9}, "search_by_charge": {"0": "It found no state more than 0.05 eV lower.", "−2": "It found no state more than 0.05 eV lower."}}}, "HSE06": {"method": {"name": "HSE06 supercell at one k-point, with the atoms relaxed from where r²SCAN+rVV10 left them after a search in PBEsol, and corrected for its size, with r²SCAN+rVV10's changes of energy in a larger supercell of 95 atoms at four k-points", "program": "Our DFT code, after the semilocal runs in VASP 6.6.1, with our own scripts for the search, the relaxations and the size correction", "known_error": "As it's run here, against 9 measured levels of interstitials (all in Si or Ge), this method was 0.13 eV off on average, or 12% of the gap (28% at worst), where guessing mid-gap is 26% off. Any that it didn't find in the gap (2) count as at its edge. That missed our pass mark, since it lacked over a fifth of the levels. It gave no value for 1 more. For impurities of all sorts it missed our pass mark in Ge, since it lacked over a fifth of the levels and it often mistook the change from one guest to another: 30 levels were 24% of the gap off on average, and mostly too high. The tests of the method as it's run here weren't blind: the calculation, and our rules for which values count, were refined after results on those cases had been seen, though nothing was fitted to them."}, "values": {"host_band_gap_eV": 0.86, "stable_charges": [0, -2], "further_charges_may_be_stable": true, "transition_levels": [{"charges": "0/-2", "above_valence_band_eV": 0.56, "below_conduction_band_eV": 0.3}]}}, "DD-RSH-CAM": {"method": {"name": "DD-RSH-CAM supercell at one k-point, with the atoms relaxed from where r²SCAN+rVV10 left them after a search in PBEsol, and corrected for its size, with r²SCAN+rVV10's changes of energy in a larger supercell of 95 atoms at four k-points", "program": "Our DFT code, after the semilocal runs in VASP 6.6.1, with our own scripts for the search, the relaxations and the size correction", "known_error": "As it's run here, against 9 measured levels of interstitials (all in Si or Ge), this method was 0.23 eV off on average, or 20% of the gap (54% at worst), and mostly too high, where guessing mid-gap is 26% off. Any that it didn't find in the gap (2) count as at its edge. That missed our pass mark, since it lacked over a fifth of the levels. It gave no value for 1 more. For impurities of all sorts it missed our pass mark in Ge, since it lacked over a fifth of the levels and it often mistook the change from one guest to another: 30 levels were 23% of the gap off on average, and mostly too high. The tests of the method as it's run here weren't blind: the calculation, and our rules for which values count, were refined after results on those cases had been seen, though nothing was fitted to them."}, "values": {"host_band_gap_eV": 0.7, "stable_charges": [0, -2], "further_charges_may_be_stable": true, "transition_levels": [{"charges": "0/-2", "above_valence_band_eV": 0.44, "below_conduction_band_eV": 0.25}]}}}, "agreement": "The functionals r²SCAN+rVV10, HSE06 and DD-RSH-CAM agree that this defect can turn negative (an acceptor level), and that it is stable at a charge of 0 and −2. A level counts here however deep it is, and needn't dope the crystal. Further charges may be stable in each. The one level that can be compared is (0/−2): r²SCAN+rVV10, HSE06 and DD-RSH-CAM put it 60%, 65% and 63% of the way up their gaps, and differ by 5% of the gap. These results aren't independent: the hybrids start from r²SCAN+rVV10's structures and spins, or from each other's, and try no other charge, and r²SCAN+rVV10 takes HSE06's band edges.", "formation_energy_from_the_elements_in_mid_gap": {"about": "The guest comes from its element at 0 K, and any atom that it replaces returns to its own, so no compound limits their chemical potentials. The Fermi level is in the middle of HSE06's gap, and each method has its own lowest charge there. The elements have r²SCAN's structures and magnetic orders in each method, but for weak moments and moves worth under 0.05 eV, and any change that r²SCAN found in a larger supercell is added in each. Unless it's noted otherwise, the r²SCAN and rev-vdW-DF2 values are VASP's, shifted by our DFT code's difference from it on single points in r²SCAN. The HSE06 value comes from the same code and supercells as its levels, with no dispersion forces. The rev-vdW-DF2 value comes from single points in VASP on r²SCAN's structures and spins, at each charge within 0.5 eV of the lowest in r²SCAN. HSE06's and rev-vdW-DF2's formation energies haven't been checked against measurements.", "r²SCAN+rVV10": {"program": "VASP, shifted towards our DFT code", "charge": 0, "energy_eV": -0.5}, "HSE06": {"program": "our DFT code", "charge": 0, "energy_eV": -0.17, "by_charge_with_fermi_level_at_valence_band_top_eV": {"0": -0.17, "−2": 0.95}}, "rev-vdW-DF2": {"program": "VASP, shifted towards our DFT code", "charge": 0, "energy_eV": -0.61}, "agreement": {"on_the_sign": "they agree", "spread_eV": 0.44, "spread_as_percent_of_the_mean_size": 103}}, "explaining_quantities": {"about": "These are for the first supercell, and the charges that came out stable, except those whose energy is only an estimate. Each functional relaxes from the last one's structure, and stops once it's predicted to gain under 8 meV more (16 in r²SCAN, after its first step), so distances may be a few hundredths of an Å off its own minimum, or still the last one's. One k-point can split bonds that should be equal, by as much as 6% for a soft centre in a narrow gap, and so a splitting of that size doesn't show a real distortion. A guest's move off its site may be false too. Orbitals are Kohn–Sham ones at the supercell's one k-point, which misses the band edges, and count from that functional's own valence-band top with no correction for the cell's charge, so they aren't transition levels. The nearest atoms needn't all be bonded.", "host_band_edges_on_r²SCAN+rVV10's_structure_with_the_mean_potentials_aligned": {"r²SCAN+rVV10": {"valence_band_top_eV": 0.0, "conduction_band_bottom_eV": 0.66}, "HSE06": {"valence_band_top_eV": -0.18, "conduction_band_bottom_eV": 0.66}}, "host_static_permittivity_in_r²SCAN_principal_values": [23.5, 102.9, 102.9], "r²SCAN+rVV10": {"moments_and_shares": "within VASP's atomic spheres", "by_charge": {"0": {"no_atom_moved_in_this_functional": true, "nearest_atoms_Å": {"Te": [2.06, 3.36], "Bi": [2.17, 2.58]}, "largest_move_of_a_host_atom_Å": 0.71, "the_cell's_moment_μB": 0, "highest_filled_orbital": {"eV": -0.33, "percent_on_the_guest": 2}, "lowest_empty_orbital": {"eV": 1.09, "percent_on_the_guest": 4}}, "-2": {"nearest_atoms_Å": {"Bi": [2.25, 2.28, 2.28], "Te": [3.01]}, "largest_move_of_a_host_atom_Å": 0.4, "the_cell's_moment_μB": 0, "highest_filled_orbital": {"eV": -0.26, "percent_on_the_guest": 1}, "lowest_empty_orbital": {"eV": 1.17, "percent_on_the_guest": 0}}}}, "HSE06": {"moments_and_shares": "Hirshfeld's and Voronoi's, in our DFT code", "by_charge": {"0": {"nearest_atoms_Å": {"Te": [2.04, 3.36], "Bi": [2.17, 2.58]}, "largest_move_of_a_host_atom_Å": 0.71, "the_cell's_moment_μB": 0, "highest_filled_orbital": {"eV": -0.32, "percent_on_the_guest": 1}, "lowest_empty_orbital": {"eV": 1.42, "percent_on_the_guest": 4}}, "-2": {"nearest_atoms_Å": {"Bi": [2.24, 2.27, 2.27], "Te": [3.01]}, "largest_move_of_a_host_atom_Å": 0.42, "the_cell's_moment_μB": 0, "highest_filled_orbital": {"eV": -0.25, "percent_on_the_guest": 1}, "lowest_empty_orbital": {"eV": 1.45, "percent_on_the_guest": 1}}}}, "DD-RSH-CAM": {"moments_and_shares": "Hirshfeld's and Voronoi's, in our DFT code", "by_charge": {"0": {"nearest_atoms_Å": {"Te": [2.01, 3.37], "Bi": [2.12, 2.59]}, "largest_move_of_a_host_atom_Å": 0.66, "the_cell's_moment_μB": 0, "highest_filled_orbital": {"eV": -0.35, "percent_on_the_guest": 1}, "lowest_empty_orbital": {"eV": 1.21, "percent_on_the_guest": 4}}, "-2": {"nearest_atoms_Å": {"Bi": [2.21, 2.24, 2.24], "Te": [3.02]}, "largest_move_of_a_host_atom_Å": 0.43, "the_cell's_moment_μB": 0, "highest_filled_orbital": {"eV": -0.28, "percent_on_the_guest": 1}, "lowest_empty_orbital": {"eV": 1.26, "percent_on_the_guest": 1}}}}}, "structure": {"host": {"relaxed_in": "r²SCAN+rVV10", "relaxed_by": "our DFT code", "cell": {"a": 4.395, "c": 31.38}, "sites": [["Bi", "6c", 0, 0, 0.3984], ["Te", "3a", 0, 0, 0], ["Te", "6c", 0, 0, 0.2137]], "starting_structure": "a measured one from the Crystallography Open Database"}, "defect_in_r²SCAN+rVV10": {"supercell_vectors_Å": [[-10.987, 3.806, 0.0], [-2.197, 6.344, -10.46], [-2.197, -8.881, -10.46]], "the_16_nearest_atoms_from_the_guest_by_charge_Å": {"0": [["Te", 0.68, 1.24, 1.49], ["Bi", 0.58, -1.88, -0.93], ["Bi", -1.41, 2.08, -0.56], ["Te", -1.53, -0.5, -2.95], ["Te", -1.57, -3.09, 0.92], ["Bi", 2.87, 2.17, -0.59], ["Te", -3.74, 0.78, 0.98], ["Te", 2.84, -0.47, -2.82], ["Te", -1.49, -0.42, 3.87], ["Bi", -3.72, -1.73, -0.81], ["Te", 2.8, -3.0, 0.92], ["Te", 0.7, 3.34, -2.8], ["Te", 2.92, -0.48, 3.77], ["Te", -1.58, 4.67, 0.97], ["Bi", 0.69, 0.85, -4.91], ["Te", 0.71, 3.37, 3.77]], "-2": [["Bi", -1.9, -1.06, -0.59], ["Bi", 1.91, -1.11, -0.57], ["Bi", 0.01, 2.22, -0.53], ["Te", 2.43, 1.36, 1.14], ["Te", -0.04, -2.83, 1.09], ["Te", -2.46, 1.42, 1.1], ["Te", -0.02, 0.02, -3.1], ["Te", 0.02, 0.07, 3.83], ["Te", 4.34, -2.54, 0.96], ["Te", 0.01, 5.03, 0.98], ["Te", -4.39, -2.51, 0.94], ["Te", -2.15, -3.74, -2.83], ["Te", 2.17, -3.74, -2.83], ["Te", 4.32, 0.05, -2.84], ["Te", -2.17, 3.78, -2.82], ["Te", 2.18, 3.79, -2.81]]}}}, "notes": {"on all the methods": ["Charges from 0 to −2 were calculated, in a supercell of 50 atoms whose images lie 11.6 Å apart. There, at one mean-value k-point, away from Γ, VASP relaxed 92 defect structures with PBEsol, and then, with r²SCAN+rVV10, the best at each charge that the defect held. A relaxation stops, often at its first step in the second functional, once it is predicted to gain under 4 meV more in the first or 8 meV in the second (16 after its first step), and that gain is counted. One that runs out of steps may have up to 50 meV left. The size correction (after Kumagai and Oba) uses a static permittivity of 23 to 103 by axis. Of the structures in PBEsol, 72 began from random places, at charges of 0, −1 and −2, and three of these came to no usable end. An earlier best structure at each such charge was also relaxed further in PBEsol, towards a tolerance of 0.2 meV. Where PBEsol left other forms near the best there, the lowest few were relaxed in r²SCAN+rVV10 too. Last, four in PBEsol began from the best structure of a nearby charge. That stage found no clearly lower state that is counted. Since the first supercell's size can decide between close structures, three more of them, at a charge of 0, were relaxed in r²SCAN+rVV10 in a larger one too. No clearly lower state came of that.", "Only its likeliest places and some random ones were calculated, so a lower one may have been missed.", "A guest that takes a host atom's site, and leaves that atom between the others, can count as this defect too, but the search often misses such forms. The values aren't compared with those of the two as separate defects, which may cost less.", "Only the nearest neighbours are listed, so longer bonds may be left out.", "Every value leaves out spin–orbit coupling, which in r²SCAN+rVV10 narrows the host's gap by 0.60 eV (88%).", "The host was relaxed with its symmetry kept. On a coarser k-mesh that both codes took, VASP's gap with the supercell's PAW files differs from our DFT code's in HSE06 by −0.060 eV (−7.1%), and in DD-RSH-CAM by −0.023 eV (−3.4%). The conduction-band bottom is set by our DFT code's gap, so depths below it from VASP's cells would change by as much against VASP's own.", "DD-RSH-CAM's share of exact exchange comes from the electronic permittivity in r²SCAN, and wasn't made self-consistent. Fitted to the screening in the random-phase approximation on r²SCAN's bands, its inverse range is 1.16 Å⁻¹.", "Spin–orbit coupling closes the host's gap in r²SCAN, or nearly does, and may invert its bands, so that gap's change may understate how far the edges move.", "The search can still miss a lower structure. In 91 settled defects of a random sample, twelve further random starting structures at each charge that they held lowered the least energy at some Fermi level by over 0.1 eV in 11, in r²SCAN's first supercell. The median of those falls was 0.4 eV (17% of the gap), and the largest 1.9 eV. Counting unstable charges too, 27 of 424 states fell by over 0.1 eV. This record's search had one more round than was tested there, and how often that still misses a structure wasn't measured.", "To scale any error here, 0.1 eV is 12% of this crystal's gap in HSE06. The tests and other runs of ours that the methods' notes cite mostly used earlier builds of the programs."], "on r²SCAN+rVV10": ["Aligned by the mean electrostatic potential, HSE06's valence-band top lies 0.18 eV below r²SCAN+rVV10's, and its conduction-band bottom level with r²SCAN+rVV10's, whose gap is 0.66 eV with the supercell's settings. Unless it is said below, a deep level stays put while those edges move, so its depth changes by that edge's shift.", "With r²SCAN+rVV10, VASP also relaxed the states that are stable or nearly so in a larger supercell, of 95 atoms whose images lie 15.2 Å apart, and corrected them likewise. That changed their energies by +0.23 eV at 0, +0.03 eV at −1 and −0.15 eV at −2. In that cell they and the perfect crystal were last relaxed with four k-points in place of one, which by itself changed their energies by up to 0.07 eV, except that a state with a trapped or a widely spread carrier kept one, and takes that change from a state without it. The results include those changes, while the structures are the first cell's. Any other charge takes the change of the nearest one that was repeated. Counting from the valence-band top, the first cell alone gave (0/−2) at 0.69 eV. A still larger cell might move (0/−2) and the formation energy by up to as much again, either way.", "The level (0/−2) takes more than one electron at once (negative U), and there the charge −1 lies 0.48 eV higher.", "At a charge of −2, it has 3 Bi at 2.25 to 2.28 Å. At a charge of 0, it has 1 Te at 2.06 Å and 1 Bi at 2.17 Å, and one Te atom has moved 0.7 Å away from it, and two Te have formed a bond of 3.11 Å.", "From its element at 0 K, whatever else that would form, it costs 1.87 eV less.", "No run was made at a positive charge, since the search stops where PBEsol shows no level of the defect's own for more holes, so such a state isn't ruled out.", "O₂ is taken as no richer than at 1000 K and 1 bar, and all else is at 0 K.", "The chemical potentials rest on energies at 0 K in r²SCAN+rVV10, by our DFT code, of the elements, the host and any competing phases, each relaxed within its symmetry and searched for lower magnetic states in small cells. Those phases were picked from lists of known and predicted crystals by earlier calculations and learned potentials' estimates, so one may have been missed. Unmeasured cells that seem to be only the host with a little of the guest weren't counted."], "on HSE06": ["Our DFT code then relaxed the perfect cell and three of the defect's structures in HSE06, on the same lattice but without dispersion forces. The perfect cell's atoms moved by up to 0.03 Å, which gained 0.03 eV, and the defect's structures were given the same moves beforehand. The valence-band top and the gap of 0.86 eV are HSE06's by our DFT code for the crystal's own cell, whose atoms were relaxed likewise, but on a k-mesh and with its symmetry kept. That widened the gap by 0.02 eV.", "At each structure's end our DFT code searched for a lower electronic state, with the net spin free. The atoms were held in that search, so it can miss a state that is lower only once they have moved. For the states that count it found none more than 0.03 eV lower.", "With r²SCAN+rVV10, VASP also relaxed the states that are stable or nearly so in a larger supercell, of 95 atoms whose images lie 15.2 Å apart, and corrected them likewise. That changed their energies by +0.23 eV at 0, +0.03 eV at −1 and −0.15 eV at −2. In that cell they and the perfect crystal were last relaxed with four k-points in place of one, which by itself changed their energies by up to 0.07 eV, except that a state with a trapped or a widely spread carrier kept one, and takes that change from a state without it. HSE06 wasn't run in that cell, and its energies at those charges are given the same changes. A still larger cell might move a level by up to as much again, either way. Any other charge takes the change of the nearest one that was repeated.", "As the Fermi level rises through the gap, the defect's charge goes from 0 to −2. (0/−2) lies 0.56 eV above the valence-band top and 0.30 eV below the conduction-band bottom. It takes more than one electron at once (negative U), and there the charge −1 lies 0.49 eV higher. No positive state was found to be stable in the gap.", "Counting from the valence-band top, the study from r²SCAN+rVV10's energies, in HSE06's gap of 0.84 eV on r²SCAN's structure, has (0/−2) at 0.50 eV.", "At a charge of −2, it has 3 Bi at 2.24 to 2.27 Å. At a charge of 0, it has 1 Te at 2.04 Å and 1 Bi at 2.17 Å, and one Te atom has moved 0.7 Å away from it, and two Te have formed a bond of 3.14 Å.", "The defect's own relaxation in HSE06 gained 0.02 eV at 0, 0.02 eV at −1 and 0.02 eV at −2.", "No run was made at a positive charge, since the search stops where PBEsol shows no level of the defect's own for more holes, so such a state isn't ruled out. That near the conduction-band bottom, and at so high a charge, (0/−2) may not lie in the gap at all, given the error of the correction for the cell's size."], "on DD-RSH-CAM": ["Our DFT code then relaxed the perfect cell and three of the defect's structures in DD-RSH-CAM, on the same lattice but without dispersion forces. The perfect cell's atoms hardly moved. The valence-band top and the gap of 0.70 eV are DD-RSH-CAM's by our DFT code for the crystal's own cell, whose atoms were relaxed likewise, but on a k-mesh and with its symmetry kept. That hardly changed the gap. DD-RSH-CAM's share of exact exchange falls from 100% at short range to 4% at long range, which is the inverse of the crystal's electronic permittivity, and is half way between at 0.4 Å.", "At each structure's end our DFT code searched for a lower electronic state, with the net spin free. The atoms were held in that search, so it can miss a state that is lower only once they have moved. For the states that count it found none more than 0.03 eV lower.", "With r²SCAN+rVV10, VASP also relaxed the states that are stable or nearly so in a larger supercell, of 95 atoms whose images lie 15.2 Å apart, and corrected them likewise. That changed their energies by +0.23 eV at 0, +0.03 eV at −1 and −0.15 eV at −2. In that cell they and the perfect crystal were last relaxed with four k-points in place of one, which by itself changed their energies by up to 0.07 eV, except that a state with a trapped or a widely spread carrier kept one, and takes that change from a state without it. DD-RSH-CAM wasn't run in that cell, and its energies at those charges are given the same changes. A still larger cell might move a level by up to as much again, either way. Any other charge takes the change of the nearest one that was repeated.", "As the Fermi level rises through the gap, the defect's charge goes from 0 to −2. (0/−2) lies 0.44 eV above the valence-band top and 0.25 eV below the conduction-band bottom. It takes more than one electron at once, and there the charge −1 lies at most 0.25 eV higher (which is what a free electron adds to the charge of 0), so the size of any negative U isn't known. No positive state was found to be stable in the gap.", "Counting from the valence-band top, the study from r²SCAN+rVV10's energies, in HSE06's gap of 0.8 eV, has (0/−2) at 0.50 eV. That puts (0/−2) 0.34 eV below HSE06's conduction-band bottom.", "At a charge of −2, it has 3 Bi at 2.21 to 2.24 Å. At a charge of 0, it has 1 Te at 2.01 Å and 1 Bi at 2.12 Å, and two Te have formed a bond of 3.15 Å.", "The defect's own relaxation in DD-RSH-CAM gained 0.04 eV at 0, 0.03 eV at −1 and 0.04 eV at −2.", "No run was made at a positive charge, since the search stops where PBEsol shows no level of the defect's own for more holes, so such a state isn't ruled out. That near the conduction-band bottom, and at so high a charge, (0/−2) may not lie in the gap at all, given the error of the correction for the cell's size."]}, "run_times": ["HSE06 single point, with a search for lower states, in our DFT code (50 atoms): 1,165 s on 8 vCPUs (Intel Xeon).", "HSE06 relaxation, with a search for lower states, in our DFT code, 4 runs (50 to 51 atoms): 604 to 4,910 s each on 8 vCPUs (AMD EPYC, Intel Xeon).", "HSE06 band edges of the host in our DFT code, 2 runs (5 atoms): 16 to 47 s each on 16 vCPUs (AMD EPYC, Intel Xeon).", "HSE06 relaxation of the host's own cell in our DFT code (5 atoms): 56 s on 8 vCPUs (Intel Xeon).", "DD-RSH-CAM single point, with a search for lower states, in our DFT code (50 atoms): 1,405 s on 8 vCPUs (Intel Xeon).", "DD-RSH-CAM relaxation, with a search for lower states, in our DFT code, 4 runs (50 to 51 atoms): 693 to 5,454 s each on 8 vCPUs (AMD EPYC, Intel Xeon).", "DD-RSH-CAM band edges of the host in our DFT code (5 atoms): 47 s on 16 vCPUs (Intel Xeon).", "DD-RSH-CAM relaxation of the host's own cell in our DFT code (5 atoms): 15 s on 8 vCPUs (AMD EPYC).", "HSE06 single point of a reference in our DFT code (2 atoms): 10 s on 8 vCPUs (AMD EPYC).", "r²SCAN+rVV10 single point, with a search for lower states, in our DFT code, 3 runs (50 to 51 atoms): 74 to 86 s each on 8 vCPUs (AMD EPYC).", "r²SCAN+rVV10 single point of a reference in our DFT code (2 atoms): 19 s on 8 vCPUs (AMD EPYC)."]}